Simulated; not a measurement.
{"formula": "TaMnSi", "space_group": "Amm2", "property": "altermagnetism and spin splitting", "method": {"name": "r²SCAN", "program": "dft", "known_error": "Its classing of a given order agreed with a second analysis for all 137 antiferromagnets in our tests, so it is as sure as the calculated order and structure."}, "notes": ["These values belong to the calculated collinear order, which may well not be the real one, and another order would have others.", "The values leave out spin–orbit coupling.", "The remaining notes are on the crystal's structure and ground state.", "A non-collinear magnetic order, of which none was calculated, may be lower.", "r²SCAN can give a metal moments that are too large, or that the real one lacks, and can choose the wrong order."], "caution": "The crystal's structure or ground state is in some doubt; see the notes after the results.", "structure": {"cell": {"a": 3.516, "b": 11.162, "c": 6.441}, "sites": [["Ta", "2a", 0, 0, 0], ["Ta", "4d", 0, 0.2049, 0.3804], ["Mn", "2b", 0.5, 0, 0.3368], ["Mn", "4e", 0.5, 0.1253, 0.7103], ["Si", "2a", 0, 0, 0.5883], ["Si", "4e", 0.5, 0.1669, 0.0848]], "relaxed_in": "r²SCAN", "starting_structure": "a calculated one from the Materials Project"}, "values": {"is_altermagnet": false, "largest_spin_moment_within_a_sphere_μB": 2.56, "best_other_order_less_best_altermagnet_meV_per_magnetic_atom": -31}, "ground_state": {"method": "r²SCAN", "program": "dft", "energy_above_hull_meV_per_atom": 24, "magnetic_order": "antiferromagnetic"}, "notes_on_the_results": {"notes": ["In the calculated order, spins are opposed in all of the Mn1–Mn2 pairs at 2.78 Å and in none of the Mn2–Mn2 pairs at 2.80 Å. An element's sites are numbered as they come in the structure. The real crystal's pattern can be another.", "It isn't an altermagnet, since a translation takes one spin's atoms to the other's, which makes the two spins' bands the same at every k-point. Of the orders that were searched, the best altermagnet lies 31 meV per Mn higher. That compares the best order of each sort on the structure and k-points of the search's rougher runs, and so leaves out what each gains by relaxing.", "The remaining notes are on the crystal's structure and ground state.", "The crystal's structure is within 0.1 Å of space group P-62m.", "The crystal's relaxation began in space group Ima2 with 18 atoms in the primitive cell, and ended within 0.03 Å of the higher symmetry of space group Amm2.", "The crystal lies 24 meV per atom above another structure of this formula, one built by analogy with a form of TaFeSi, in space group Pnma."]}}